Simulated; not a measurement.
{"formula": "FeCoSb6", "space_group": "C2/m", "property": "magnetic ground state among collinear orders", "method": {"name": "r²SCAN", "program": "dft", "known_error": "On metals of V to Ni other than oxides and halides in our tests, it told rightly whether a magnet has a net moment or is an antiferromagnet in 82 of 96, made strong magnets' net moments 14% too large on average, and gave moments to 13 of 22 that have no magnetic order. Its competing phases and elements may have used any of our builds. Put on one zero, their energies agreed within 0.13 meV per atom in nine of ten, but about one magnetic run in fifty ended in another state."}, "notes": ["The moments are spins alone, and a site's is that within a sphere whose radius is about 0.4 of its atom's shortest bond.", "The values with spin–orbit coupling rest on a further run, with no atom moved and the spins started along c. All the others leave it out.", "r²SCAN puts the magnetic metals Cr, Fe and Co too low in energy beside many of their compounds, so one that has been made can seem unstable, most of all where that element is among its competing phases.", "Plain r²SCAN's moments in the antiferromagnetic metals that we tested were about right where the measured ones are large, but 1 to 2 μB too high where those are about 2 μB or less. Plain r²SCAN also gives moments, small or large, to many metals that have no magnetic order."], "caution": "Some of these results are doubtful; see the notes after them.", "structure": {"cell": {"a": 12.82, "b": 9.114, "c": 9.111, "beta": 134.62}, "sites": [["Fe", "4e", 0.25, 0.25, 0], ["Co", "4f", 0.25, 0.25, 0.5], ["Sb", "4i", 0.1592, 0, 0.8191], ["Sb", "4i", 0.1689, 0, 0.5119], ["Sb", "8j", 0.0017, 0.3418, 0.3375], ["Sb", "8j", 0.1581, 0.1641, 0.1604]], "relaxed_in": "r²SCAN", "starting_structure": "a calculated one from the Alexandria database"}, "values": {"magnetic_order": "antiferromagnetic", "kind_of_order_is_decided_in_this_method": true, "net_moment_μB_per_formula_unit": 0.0, "site_moments_μB": {"Fe": [1.53, -1.53], "Co": [0.14, -0.14]}, "with_spin_orbit": {"sizes_of_spin_moments_μB": {"Fe": 1.52}}, "without_it_on_the_same_k_points": {"sizes_of_spin_moments_μB": {"Fe": 1.52}}, "list_of_orders": [{"order": "the ground state's order (spins opposed in all of the Fe–Fe pairs at 4.56 Å, none at 6.41 Å and none at 6.48 Å)", "energy_meV_per_magnetic_atom": -21}, {"order": "spins opposed in all of the Fe–Fe pairs at 4.56 Å, all at 6.41 Å and all at 6.48 Å", "energy_meV_per_magnetic_atom": -19.5}, {"order": "spins opposed in all of the Fe–Fe pairs at 4.56 Å, all at 6.41 Å and none at 6.48 Å", "energy_meV_per_magnetic_atom": -18.1}, {"order": "spins opposed in all of the Fe–Fe pairs at 4.56 Å, none at 6.41 Å and all at 6.48 Å", "energy_meV_per_magnetic_atom": -16.6}, {"order": "parallel spins", "energy_meV_per_magnetic_atom": 0}]}, "ground_state": {"method": "r²SCAN", "program": "dft", "energy_above_hull_meV_per_atom": 26}, "notes_on_the_results": {"notes": ["By their coarse meshes of k-points, the list's energies can be several meV off.", "Spins are opposed in all of the Fe–Fe pairs at 4.56 Å and in none at 6.41 Å. The spins form alternating (010) layers, 4.6 Å apart.", "This is the lowest state found from 15 collinear starts. The list's distances and energies, per Fe, are from rougher runs with fewer k-points, on the structure relaxed from parallel spins. With the full k-points, and relaxed only where that promised a gain, this state lies 19.3 meV per Fe below parallel spins. Relaxing this order promised next to no gain, so its structure is the one to which the parallel start relaxed. The list leaves out further states, from −9.9 up.", "The ground state's bands, in r²SCAN, touch or overlap only slightly, and that functional can close a real gap."]}}